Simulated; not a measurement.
{"formula": "AgAu5Al4", "space_group": "Immm", "property": "Bader charges", "method": {"name": "r²SCAN, with Bader's analysis of the density", "program": "our DFT code", "known_error": "In our tests on over 100 crystals, our DFT code's and VASP's mean charges of an element differed by 0.01 e in the median, and by about 0.3 e at most, in perchlorates, where our DFT code's match a calculation with all the electrons."}, "notes": ["Sites are numbered by element in the order of the structure's list, and are given only where an element's atoms differ by 0.05 e or more.", "A Bader charge is not an oxidation state: in a salt it's usually smaller, and in an alloy it also counts how the atoms share the space.", "Our own script averages the atoms' charges, and gives any maximum of the density on a bond between two like atoms of a non-metal or metalloid to those atoms.", "Electrons between the atoms, as in an electride, count as an atom's unless the density has a maximum there.", "The values leave out spin–orbit coupling."], "structure": {"cell": {"a": 2.865, "b": 10.337, "c": 11.862}, "sites": [["Ag", "2a", 0, 0, 0], ["Au", "2c", 0.5, 0.5, 0], ["Au", "8l", 0, 0.3266, 0.338], ["Al", "4g", 0, 0.2852, 0], ["Al", "4i", 0, 0, 0.2765]], "relaxed_in": "r²SCAN", "starting_structure": "a calculated one from the Alexandria database"}, "values": {"mean_charges_e": {"Ag": 0.21, "Au": -1.38, "Al": 1.68}, "charges_of_unlike_sites_e": {"Au1": -2.02, "Au2": -1.22, "Al1": 1.82, "Al2": 1.54}, "mean_basin_volumes_Å3": {"Ag": 16.3, "Au": 25.0, "Al": 8.6}}, "ground_state": {"method": "r²SCAN", "program": "our DFT code", "energy_above_hull_meV_per_atom": 111, "magnetic_order": "none"}, "run_times": {"this_property": ["Our DFT code, r²SCAN single point with Bader charges (10 atoms, 576 k-points): 21 s on 4 vCPUs (AMD EPYC)."]}}